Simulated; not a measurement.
{"formula": "SrBi2O6", "space_group": "P6_3/mcm", "property": "surface energy and band edges", "of": {"face": "(1 0 -1 0)", "terminations": ["half a plane of O, with 2 O at 1.25 Å beneath it as cut", "half a plane of O, with Bi at 0.17 Å beneath it as cut"]}, "method": {"name": "r²SCAN on a slab", "program": "dft"}, "notes": ["The cut leaves half of one plane on each side, and a face that ends in a whole plane can have very different values.", "The cut breaks 13.2 Bi–O (2.11 Å) and 3.3 Sr–O (2.58 Å) bonds per nm², for the two new faces together.", "The slab's two sides differ, so its energy and stress are their means, and any pair of numbers is in the order of the terminations.", "The slab is bare and stoichiometric. A learned potential (PET-OMat) chose its cut.", "The values leave out spin–orbit coupling.", "The remaining notes are on the crystal's structure and ground state.", "The gap in r²SCAN is typically 20 to 30% too narrow, by our tests."], "caution": "Some of these results are doubtful; see the notes after them.", "values": {"mean_surface_energy_J_per_m2": null, "ionisation_energy_eV": null, "electron_affinity_eV": null}, "structure": {"cell": {"a": 5.547, "c": 10.947}, "sites": [["Sr", "2a", 0, 0, 0.25], ["Bi", "4d", "1/3", "2/3", 0], ["O", "12k", 0.3694, 0, 0.1068]], "relaxed_in": "r²SCAN", "starting_structure": "a guess, made by putting other elements into another crystal's structure, and relaxing or resizing it with learned potentials", "slab": {"atoms": 90, "thickness_A": 24.0, "surface_cell": {"a": 5.55, "b": 10.95, "gamma": 90.0}}}, "ground_state": {"method": "r²SCAN", "program": "dft", "energy_above_hull_meV_per_atom": 31, "magnetic_order": "none"}, "notes_on_the_results": {"notes": ["As cut, the slab has an electric field inside, from a polar cut or from charge that passes between its sides, and it wasn't relaxed. Another termination of this face needn't have one. Such a field tilts a slab's levels, and makes its energy depend on its thickness. So its figures are unreliable, and none is given as a value.", "The remaining notes are on the crystal's structure and ground state.", "Another structure of this formula, a measured one (COD 1544910) in space group P-31m, lies 10 meV per atom below the crystal."], "on_the_method": {"known_error": "None applies, since it gives no value."}}, "run_times": {"this_property": ["The learned potential PET-OMat, first guess at the structure, which DFT may not use (18 atoms): 6 s on 4 vCPUs (AMD EPYC).", "The learned potential PET-OMat, screening and relaxations of candidate slabs, 3 runs (at most 128 atoms): from 79 s (1 face) to 9.1 min (13 faces) on 16 vCPUs (AMD EPYC), summing to 12 min.", "r²SCAN relaxation in a fixed cell, 6 runs (6 k-points, cell with vacuum): from 22 s (36 atoms, 5 steps) to 49 s (90 atoms, 5 steps) on 16 vCPUs (AMD EPYC), summing to 3.4 min.", "r²SCAN single point, 9 runs: from 14 s (54 atoms, 6 k-points, cell with vacuum) to 2.9 min (90 atoms, 50 k-points, cell with vacuum) on 16 vCPUs (AMD EPYC), summing to 7.7 min.", "r²SCAN single point, 6 runs: from 16 s (18 atoms, 56 k-points) to 53 s (36 atoms, 12 k-points, cell with vacuum) on 4 vCPUs (AMD EPYC), summing to 2.8 min.", "r²SCAN single point with band energies, 3 runs (bands at 18 k-points, cell with vacuum): from 80 s (72 atoms, 12 k-points) to 98 s (90 atoms, 8 k-points) on 16 vCPUs (AMD EPYC), summing to 4.4 min.", "r²SCAN single point with band energies, 2 runs (18 atoms, bands at 1 k-point): 8 s (48 k-points) and 8 s (32 k-points) on 4 vCPUs (AMD EPYC).", "HSE06 single point with band energies (18 atoms, 48 k-points, bands at 1 k-point): 18 s on 16 vCPUs (AMD EPYC).", "HSE06 single point, 3 runs (cell with vacuum): from 68 s (36 atoms, 6 k-points) to 1.9 min (54 atoms, 6 k-points) on 16 vCPUs (AMD EPYC), summing to 4.2 min.", "Together these used 8.7 vCPU-hours.", "These runs were for 4 cuts of its faces together."]}}